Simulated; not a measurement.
{"formula": "C22H16Cd3N30S6", "space_group": "P-1", "property": "orbital make-up of the electronic states", "method": {"name": "r²SCAN+rVV10, with Löwdin's projections of the states", "program": "our DFT code", "known_error": "In our tests on 61 crystals, our DFT code and VASP agreed within 0.05 eV on a centre and 1 point on a share nine times in ten, but another choice of orbitals often changes a share by 10 to 60% of itself, and typically moves a centre by 0.1 eV, or by 0.3 for an early metal's d and 0.7 for a metal's p."}, "notes": ["Our DFT code projects the states on free atoms' orbitals, made orthogonal by Löwdin's method, and our own script averages over energy, so counts and shares are approximate.", "A shell's centre is the mean energy of the middle 80% of its filled states, over all its element's atoms, and its marks are the means around their 10% and 90% points. Its count includes its share of the bonds, so a formally empty shell has one too.", "In our tests against measurement (in arXiv:1505.05245 and arXiv:2007.11150), r²SCAN put the d states of Zn and Cd 1.6 to 3.2 eV too high.", "Energies are from the valence-band top, and states are counted down to −12 eV, or −17 for Cd 4d. A shell may have gaps between its marks, so its centre is a mean and needn't be a level. Weight in a distant band can pull a mark far out, and the centre too.", "The shares of the highest filled and the lowest empty state are means over any states that are degenerate with them. Those within 0.3 eV can differ, since a flatter band nearby can outweigh that state.", "The rest of the states lies in shells that aren't named, such as most elements' outer s, or in no orbital, as between the atoms. Most metals' empty p shells aren't projected on, so their neighbours' counts and shares take in part of that weight.", "The remaining notes are on the crystal's structure and ground state.", "The gap in r²SCAN+rVV10 is typically 20 to 30% too narrow, by our tests."], "caution": "Some of these results are doubtful; see the notes after them.", "values": {"filled_shells": {"Cd 4d": {"electrons_per_atom": 10.0, "centre_eV": -7.15, "lower_mark_eV": -8.1, "upper_mark_eV": -5.1}, "C 2p": {"electrons_per_atom": 2.3, "centre_eV": -5.53, "lower_mark_eV": -10.1, "upper_mark_eV": -2.1}, "N 2p": {"electrons_per_atom": 3.2, "centre_eV": -4.48, "lower_mark_eV": -9.3, "upper_mark_eV": -1.5}, "H 1s": {"electrons_per_atom": 0.7, "centre_eV": -7.87, "lower_mark_eV": -10.8, "upper_mark_eV": -5.8}, "S 3p": {"electrons_per_atom": 4.3, "centre_eV": -1.92, "lower_mark_eV": -5.8, "upper_mark_eV": -0.1}}, "shares_within_0.3_eV_of_the_valence_band_top_percent": {"S 3p": 68, "N 2p": 29, "C 2p": 1, "the rest": 2}, "shares_within_0.3_eV_of_the_conduction_band_bottom_percent": {"C 2p": 51, "N 2p": 34, "S 3p": 1, "the rest": 14}, "shares_of_the_highest_filled_state_percent": {"S 3p": 67, "N 2p": 28, "C 2p": 1, "Cd 4d": 1, "the rest": 2}, "shares_of_the_lowest_empty_state_percent": {"C 2p": 53, "N 2p": 31, "S 3p": 2, "the rest": 15}}, "structure": {"cell": {"a": 6.84, "b": 10.444, "c": 13.927, "alpha": 88.06, "beta": 80.42, "gamma": 80.54}, "sites": [["Cd", "1a", 0, 0, 0], ["Cd", "2i", 0.2602, 0.6293, 0.5857], ["C", "2i", 0.031, 0.0856, 0.361], ["C", "2i", 0.0904, 0.5543, 0.3867], ["C", "2i", 0.1642, 0.3863, 0.0629], ["C", "2i", 0.1916, 0.1358, 0.7932], ["C", "2i", 0.2565, 0.181, 0.0966], ["C", "2i", 0.2443, 0.1716, 0.5419], ["C", "2i", 0.3432, 0.7946, 0.0952], ["C", "2i", 0.3723, 0.9703, 0.7105], ["C", "2i", 0.3804, 0.6407, 0.8765], ["C", "2i", 0.4166, 0.3375, 0.26], ["C", "2i", 0.473, 0.2548, 0.6011], ["N", "2i", 0.0565, 0.3197, 0.0216], ["N", "2i", 0.0753, 0.8233, 0.6012], ["N", "2i", 0.114, 0.1905, 0.044], ["N", "2i", 0.1961, 0.5704, 0.4416], ["N", "2i", 0.1968, 0.0329, 0.8488], ["N", "2i", 0.2756, 0.8832, 0.0498], ["N", "2i", 0.2921, 0.3028, 0.1109], ["N", "2i", 0.2877, 0.6192, 0.8059], ["N", "2i", 0.3022, 0.1003, 0.7046], ["N", "2i", 0.31, 0.9281, 0.797], ["N", "2i", 0.3334, 0.1749, 0.6227], ["N", "2i", 0.3249, 0.245, 0.4743], ["N", "2i", 0.4328, 0.3335, 0.1616], ["N", "2i", 0.416, 0.6332, 0.7201], ["N", "2i", 0.4678, 0.2978, 0.5123], ["H", "2i", 0.114, 0.2327, 0.811], ["H", "2i", 0.156, 0.4905, 0.0625], ["H", "2i", 0.1235, 0.118, 0.5387], ["H", "2i", 0.2889, 0.317, 0.3113], ["H", "2i", 0.3357, 0.0934, 0.1245], ["H", "2i", 0.323, 0.6413, 0.9533], ["H", "2i", 0.4335, 0.7221, 0.3487], ["H", "2i", 0.4648, 0.9153, 0.6506], ["S", "2i", 0.0465, 0.4735, 0.694], ["S", "2i", 0.1735, 0.9579, 0.312], ["S", "2i", 0.4418, 0.6704, 0.154]], "relaxed_in": "r²SCAN+rVV10", "starting_structure": "a measured one from the Crystallography Open Database"}, "ground_state": {"method": "r²SCAN+rVV10", "program": "our DFT code", "energy_above_hull_meV_per_atom": 351, "magnetic_order": "none"}, "notes_on_the_results": {"notes": ["What a shell has below the lowest energy that is counted, as in the 2s bands of N, O and F, is left out, so its count can be short. That limit may run through a band here, so the marks and centres of C 2p and H 1s may depend on it."]}, "run_times": {"this_property": ["Our DFT code, r²SCAN+rVV10 single point with density of states (77 atoms, 36 k-points, 216-point k-mesh for the density of states): 7.1 min on 16 vCPUs (AMD EPYC)."]}}